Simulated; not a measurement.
{"material": "amorphous Zr₀.₆Ti₀.₄O₂ on 4H-SiC", "family": "amorphous insulators on GaN and silicon carbide", "design": {"channel": "4H-SiC", "host": "Zr", "guest": "Ti", "share": 0.4, "nitrogen": 0}, "what": "one periodic stack of amorphous Zr₀.₆Ti₀.₄O₂ and 4H-SiC(0001), with two interfaces", "formula": "Ti12Zr18C120H24O72Si120", "method": "Quenched from the melt with the learned potential PET-MAD, and partly relaxed in r²SCAN with the channel's inner planes held. The barriers use this stack's line-up, HSE06 edges for the channel, and dielectric-dependent PBE0 edges for the vibrating glass. The channel is two mirrored halves, whose backs are capped with hydrogen and face each other across a gap.", "check_against_measurements": {"summary": "Barriers for holes were compared with 18 photoemission values from three groups, mostly of simple oxides on GaN. A change of insulator within one group's values was 0.63 eV off, against 1.03 eV for predicting no change, but among the metal oxides alone it was hardly better than predicting no change. Barriers for electrons failed the same check (1.6 eV off, no better than no change), and oxynitrides, the interface's own dipole and the other properties are unchecked.", "properties": {"barrier for holes": {"bar": "missed, with an error in a change of 0.63 eV, where 0.5 was allowed and predicting no change gives 1.03", "least_change_taken_as_resolved": "0.65 eV"}}, "failed": {"barrier for electrons": "an error in a change of 1.63 eV, against a bar of 0.50 and 1.60 for predicting no change"}}, "known_limit": "Against 12 measured cases on GaN and SiC, ten of this method's conduction edges were within about 0.8 eV, as often high as low. MgO's was about 3 eV too low, and that of an oxide of Al and Ti 1.5 eV too high. So a change in the barrier for electrons between insulators was no better than predicting none.", "caveats": ["By our own rule, a cell is partly crystallised if its cations' strongest Bragg peak is over half a perfect crystal's. Glassy ones have 0.15 to 0.4 of it, and some lie between.", "The hybrid's gaps of these glasses can miss those of real films by about 2 eV either way. Silica's is 9.9 eV against a measured 8.9 (Afanas'ev and Stesmans, 2000), and MgO's barriers on GaN are 2.3 eV for holes and 0.1 for electrons, against a measured 1.2 and 2.8 (Supardan and colleagues, 2019)."], "quench_ps": 13.8, "partly_crystallised": false, "strongest_bragg_peak_of_the_cations": 0.299, "barriers_ev": {"electrons": -0.146, "holes": 1.997}, "r2scan_gap_at_one_k_point_ev": 1.83, "largest_force_left_ev_angstrom": 0.283, "structure_from_learned_potential": {"lattice_angstrom": [[9.228, 5.328, 0.0], [-9.228, 5.328, 0.0], [0.0, 0.0, 43.618]], "sites_fractional": [["Si", 0.9987, 0.5042, 0.6277], ["Si", 0.1664, 0.8398, 0.6268], ["Si", 0.9989, 0.0036, 0.629], ["Si", 0.1643, 0.3351, 0.6292], ["Si", 0.3301, 0.67, 0.6294], ["Si", 0.3316, 0.1688, 0.6285], ["Si", 0.4982, 0.5037, 0.63], ["Si", 0.6697, 0.8376, 0.6295], ["Si", 0.5015, 0.0046, 0.6295], ["Si", 0.665, 0.333, 0.6281], ["Si", 0.8296, 0.6679, 0.6265], ["Si", 0.8326, 0.1701, 0.6284], ["C", 0.1647, 0.6699, 0.6136], ["C", 0.3356, 0.0043, 0.6138], ["C", 0.1652, 0.1692, 0.6141], ["C", 0.3314, 0.5024, 0.6152], ["C", 0.5002, 0.8358, 0.6156], ["C", 0.4992, 0.3367, 0.6149], ["C", 0.663, 0.6688, 0.614], ["C", 0.8338, 0.004, 0.6141], ["C", 0.6666, 0.1682, 0.6137], ["C", 0.8317, 0.5006, 0.6133], ["C", 0.9978, 0.8371, 0.6138], ["C", 0.9993, 0.3369, 0.6143], ["Si", 0.1663, 0.6669, 0.5705], ["Si", 0.3342, 0.001, 0.5707], ["Si", 0.1662, 0.167, 0.5709], ["Si", 0.3331, 0.5003, 0.5713], ["Si", 0.5001, 0.8338, 0.5714], ["Si", 0.4998, 0.3342, 0.5711], ["Si", 0.6654, 0.6669, 0.5707], ["Si", 0.8334, 0.0006, 0.5708], ["Si", 0.6665, 0.1666, 0.5706], ["Si", 0.8331, 0.4997, 0.5703], ["Si", 0.9996, 0.8343, 0.5705], ["Si", 0.9999, 0.3339, 0.5708], ["C", 0.1667, 0.5, 0.5562], ["C", 0.3333, 0.8333, 0.5562], ["C", 0.1667, 1.0, 0.5562], ["C", 0.3333, 0.3333, 0.5562], ["C", 0.5, 0.6667, 0.5562], ["C", 0.5, 0.1667, 0.5562], ["C", 0.6667, 0.5, 0.5562], ["C", 0.8333, 0.8333, 0.5562], ["C", 0.6667, 1.0, 0.5562], ["C", 0.8333, 0.3333, 0.5562], ["C", 0.0, 0.6667, 0.5562], ["C", 0.0, 0.1667, 0.5562], ["Si", 0.1667, 0.5, 0.5128], ["Si", 0.3333, 0.8333, 0.5128], ["Si", 0.1667, 1.0, 0.5128], ["Si", 0.3333, 0.3333, 0.5128], ["Si", 0.5, 0.6667, 0.5128], ["Si", 0.5, 0.1667, 0.5128], ["Si", 0.6667, 0.5, 0.5128], ["Si", 0.8333, 0.8333, 0.5128], ["Si", 0.6667, 1.0, 0.5128], ["Si", 0.8333, 0.3333, 0.5128], ["Si", 0.0, 0.6667, 0.5128], ["Si", 0.0, 0.1667, 0.5128], ["C", 0.1667, 0.6667, 0.4984], ["C", 0.3333, 0.0, 0.4984], ["C", 0.1667, 0.1667, 0.4984], ["C", 0.3333, 0.5, 0.4984], ["C", 0.5, 0.8333, 0.4984], ["C", 0.5, 0.3333, 0.4984], ["C", 0.6667, 0.6667, 0.4984], ["C", 0.8333, 0.0, 0.4984], ["C", 0.6667, 0.1667, 0.4984], ["C", 0.8333, 0.5, 0.4984], ["C", 0.0, 0.8333, 0.4984], ["C", 0.0, 0.3333, 0.4984], ["Si", 0.1667, 0.6667, 0.4551], ["Si", 0.3333, 0.0, 0.4551], ["Si", 0.1667, 0.1667, 0.4551], ["Si", 0.3333, 0.5, 0.4551], ["Si", 0.5, 0.8333, 0.4551], ["Si", 0.5, 0.3333, 0.4551], ["Si", 0.6667, 0.6667, 0.4551], ["Si", 0.8333, 0.0, 0.4551], ["Si", 0.6667, 0.1667, 0.4551], ["Si", 0.8333, 0.5, 0.4551], ["Si", 0.0, 0.8333, 0.4551], ["Si", 0.0, 0.3333, 0.4551], ["C", 1.0, 0.5, 0.4408], ["C", 0.1667, 0.8333, 0.4408], ["C", 0.0, 0.0, 0.4408], ["C", 0.1667, 0.3333, 0.4408], ["C", 0.3333, 0.6667, 0.4408], ["C", 0.3333, 0.1667, 0.4408], ["C", 0.5, 0.5, 0.4408], ["C", 0.6667, 0.8333, 0.4408], ["C", 0.5, 1.0, 0.4408], ["C", 0.6667, 0.3333, 0.4408], ["C", 0.8333, 0.6667, 0.4408], ["C", 0.8333, 0.1667, 0.4408], ["Si", 1.0, 0.5, 0.3974], ["Si", 0.1667, 0.8333, 0.3974], ["Si", 0.0, 0.0, 0.3974], ["Si", 0.1667, 0.3333, 0.3974], ["Si", 0.3333, 0.6667, 0.3974], ["Si", 0.3333, 0.1667, 0.3974], ["Si", 0.5, 0.5, 0.3974], ["Si", 0.6667, 0.8333, 0.3974], ["Si", 0.5, 1.0, 0.3974], ["Si", 0.6667, 0.3333, 0.3974], ["Si", 0.8333, 0.6667, 0.3974], ["Si", 0.8333, 0.1667, 0.3974], ["C", 0.1667, 0.6667, 0.3829], ["C", 0.3333, 0.0, 0.3829], ["C", 0.1667, 0.1667, 0.3829], ["C", 0.3333, 0.5, 0.3829], ["C", 0.5, 0.8333, 0.3829], ["C", 0.5, 0.3333, 0.3829], ["C", 0.6667, 0.6667, 0.3829], ["C", 0.8333, 0.0, 0.3829], ["C", 0.6667, 0.1667, 0.3829], ["C", 0.8333, 0.5, 0.3829], ["C", 0.0, 0.8333, 0.3829], ["C", 0.0, 0.3333, 0.3829], ["H", 0.1667, 0.6667, 0.3584], ["H", 0.3333, 0.0, 0.3584], ["H", 0.1667, 0.1667, 0.3584], ["H", 0.3333, 0.5, 0.3584], ["H", 0.5, 0.8333, 0.3584], ["H", 0.5, 0.3333, 0.3584], ["H", 0.6667, 0.6667, 0.3584], ["H", 0.8333, 0.0, 0.3584], ["H", 0.6667, 0.1667, 0.3584], ["H", 0.8333, 0.5, 0.3584], ["H", 0.0, 0.8333, 0.3584], ["H", 0.0, 0.3333, 0.3584], ["Si", 0.0001, 0.5006, 0.0003], ["Si", 0.1688, 0.8365, 0.9993], ["Si", 0.9989, 0.9976, 0.0004], ["Si", 0.1688, 0.3362, 0.0005], ["Si", 0.3358, 0.6667, 0.001], ["Si", 0.3368, 0.1654, 0.9992], ["Si", 0.5015, 0.5002, 0.9989], ["Si", 0.6663, 0.8368, 0.9997], ["Si", 0.497, 0.9964, 0.9985], ["Si", 0.6684, 0.3355, 0.0004], ["Si", 0.8369, 0.6668, 0.9993], ["Si", 0.8379, 0.1715, 0.0009], ["C", 0.1675, 0.6681, 0.0135], ["C", 0.3346, 0.9996, 0.0145], ["C", 0.1681, 0.1663, 0.0131], ["C", 0.3364, 0.5005, 0.0147], ["C", 0.5011, 0.8347, 0.0148], ["C", 0.5007, 0.3339, 0.014], ["C", 0.6691, 0.6689, 0.0128], ["C", 0.8342, 0.0015, 0.0146], ["C", 0.6657, 0.1655, 0.0131], ["C", 0.8346, 0.5012, 0.0149], ["C", 0.0012, 0.833, 0.0145], ["C", 0.0024, 0.3365, 0.0153], ["Si", 0.1666, 0.6671, 0.0574], ["Si", 0.3336, 0.9998, 0.0576], ["Si", 0.167, 0.1664, 0.0572], ["Si", 0.3342, 0.5, 0.0578], ["Si", 0.5003, 0.834, 0.0578], ["Si", 0.4999, 0.3334, 0.0574], ["Si", 0.667, 0.667, 0.057], ["Si", 0.8333, 0.0001, 0.0577], ["Si", 0.666, 0.1661, 0.0572], ["Si", 0.8336, 0.5004, 0.0579], ["Si", 0.0002, 0.8331, 0.0577], ["Si", 0.0004, 0.3341, 0.0581], ["C", 0.1667, 0.5, 0.072], ["C", 0.3333, 0.8333, 0.072], ["C", 0.1667, 1.0, 0.072], ["C", 0.3333, 0.3333, 0.072], ["C", 0.5, 0.6667, 0.072], ["C", 0.5, 0.1667, 0.072], ["C", 0.6667, 0.5, 0.072], ["C", 0.8333, 0.8333, 0.072], ["C", 0.6667, 1.0, 0.072], ["C", 0.8333, 0.3333, 0.072], ["C", 0.0, 0.6667, 0.072], ["C", 0.0, 0.1667, 0.072], ["Si", 0.1667, 0.5, 0.1154], ["Si", 0.3333, 0.8333, 0.1154], ["Si", 0.1667, 1.0, 0.1154], ["Si", 0.3333, 0.3333, 0.1154], ["Si", 0.5, 0.6667, 0.1154], ["Si", 0.5, 0.1667, 0.1154], ["Si", 0.6667, 0.5, 0.1154], ["Si", 0.8333, 0.8333, 0.1154], ["Si", 0.6667, 1.0, 0.1154], ["Si", 0.8333, 0.3333, 0.1154], ["Si", 0.0, 0.6667, 0.1154], ["Si", 0.0, 0.1667, 0.1154], ["C", 0.1667, 0.6667, 0.1299], ["C", 0.3333, 0.0, 0.1299], ["C", 0.1667, 0.1667, 0.1299], ["C", 0.3333, 0.5, 0.1299], ["C", 0.5, 0.8333, 0.1299], ["C", 0.5, 0.3333, 0.1299], ["C", 0.6667, 0.6667, 0.1299], ["C", 0.8333, 0.0, 0.1299], ["C", 0.6667, 0.1667, 0.1299], ["C", 0.8333, 0.5, 0.1299], ["C", 0.0, 0.8333, 0.1299], ["C", 0.0, 0.3333, 0.1299], ["Si", 0.1667, 0.6667, 0.1732], ["Si", 0.3333, 0.0, 0.1732], ["Si", 0.1667, 0.1667, 0.1732], ["Si", 0.3333, 0.5, 0.1732], ["Si", 0.5, 0.8333, 0.1732], ["Si", 0.5, 0.3333, 0.1732], ["Si", 0.6667, 0.6667, 0.1732], ["Si", 0.8333, 0.0, 0.1732], ["Si", 0.6667, 0.1667, 0.1732], ["Si", 0.8333, 0.5, 0.1732], ["Si", 0.0, 0.8333, 0.1732], ["Si", 0.0, 0.3333, 0.1732], ["C", 1.0, 0.5, 0.1875], ["C", 0.1667, 0.8333, 0.1875], ["C", 0.0, 0.0, 0.1875], ["C", 0.1667, 0.3333, 0.1875], ["C", 0.3333, 0.6667, 0.1875], ["C", 0.3333, 0.1667, 0.1875], ["C", 0.5, 0.5, 0.1875], ["C", 0.6667, 0.8333, 0.1875], ["C", 0.5, 1.0, 0.1875], ["C", 0.6667, 0.3333, 0.1875], ["C", 0.8333, 0.6667, 0.1875], ["C", 0.8333, 0.1667, 0.1875], ["Si", 1.0, 0.5, 0.2309], ["Si", 0.1667, 0.8333, 0.2309], ["Si", 0.0, 0.0, 0.2309], ["Si", 0.1667, 0.3333, 0.2309], ["Si", 0.3333, 0.6667, 0.2309], ["Si", 0.3333, 0.1667, 0.2309], ["Si", 0.5, 0.5, 0.2309], ["Si", 0.6667, 0.8333, 0.2309], ["Si", 0.5, 1.0, 0.2309], ["Si", 0.6667, 0.3333, 0.2309], ["Si", 0.8333, 0.6667, 0.2309], ["Si", 0.8333, 0.1667, 0.2309], ["C", 0.1667, 0.6667, 0.2454], ["C", 0.3333, 0.0, 0.2454], ["C", 0.1667, 0.1667, 0.2454], ["C", 0.3333, 0.5, 0.2454], ["C", 0.5, 0.8333, 0.2454], ["C", 0.5, 0.3333, 0.2454], ["C", 0.6667, 0.6667, 0.2454], ["C", 0.8333, 0.0, 0.2454], ["C", 0.6667, 0.1667, 0.2454], ["C", 0.8333, 0.5, 0.2454], ["C", 0.0, 0.8333, 0.2454], ["C", 0.0, 0.3333, 0.2454], ["H", 0.1667, 0.6667, 0.2699], ["H", 0.3333, 0.0, 0.2699], ["H", 0.1667, 0.1667, 0.2699], ["H", 0.3333, 0.5, 0.2699], ["H", 0.5, 0.8333, 0.2699], ["H", 0.5, 0.3333, 0.2699], ["H", 0.6667, 0.6667, 0.2699], ["H", 0.8333, 0.0, 0.2699], ["H", 0.6667, 0.1667, 0.2699], ["H", 0.8333, 0.5, 0.2699], ["H", 0.0, 0.8333, 0.2699], ["H", 0.0, 0.3333, 0.2699], ["O", 0.504, 0.1489, 0.9086], ["Zr", 0.9992, 0.3282, 0.6975], ["O", 0.3125, 0.3442, 0.8065], ["O", 0.1858, 0.015, 0.9104], ["O", 0.3182, 0.1644, 0.6656], ["O", 0.0154, 0.3726, 0.8134], ["Zr", 0.8253, 0.9311, 0.8646], ["Zr", 0.671, 0.6494, 0.8119], ["O", 0.5163, 0.0224, 0.667], ["O", 0.0146, 0.1844, 0.9107], ["O", 0.4936, 0.5094, 0.6679], ["O", 0.5239, 0.6605, 0.908], ["O", 0.1853, 0.9966, 0.7299], ["O", 0.1402, 0.8027, 0.8562], ["O", 0.9842, 0.6834, 0.7122], ["O", 0.3476, 0.1977, 0.851], ["O", 0.9148, 0.5972, 0.8213], ["Zr", 0.2519, 0.4793, 0.8207], ["O", 0.7565, 0.3224, 0.8549], ["Ti", 0.4753, 0.4942, 0.7097], ["O", 0.9622, 0.6516, 0.9064], ["Ti", 0.9598, 0.3256, 0.8524], ["O", 0.8017, 0.3655, 0.7766], ["O", 0.9992, 0.011, 0.6673], ["O", 0.8584, 0.8617, 0.7235], ["O", 0.1469, 0.5196, 0.7207], ["O", 0.4774, 0.9777, 0.9606], ["Ti", 0.2925, 0.6404, 0.7474], ["O", 0.4678, 0.6354, 0.8076], ["O", 0.5062, 0.4984, 0.9614], ["O", 0.1697, 0.8486, 0.664], ["O", 0.1679, 0.8517, 0.9616], ["Ti", 0.1929, 0.6877, 0.8801], ["O", 0.0167, 0.6547, 0.766], ["O", 0.3102, 0.6731, 0.849], ["O", 0.2029, 0.5764, 0.7848], ["O", 0.453, 0.179, 0.7864], ["Ti", 0.6377, 0.1353, 0.6984], ["O", 0.1492, 0.3277, 0.6669], ["O", 0.33, 0.3232, 0.7193], ["O", 0.6039, 0.4741, 0.8419], ["Zr", 0.1774, 0.7125, 0.6928], ["Zr", 0.0098, 0.8313, 0.9306], ["O", 0.1442, 0.3391, 0.8588], ["Zr", 0.6238, 0.3291, 0.7572], ["Zr", 0.8079, 0.511, 0.6929], ["O", 0.0169, 0.5138, 0.866], ["Ti", 0.3576, 0.0324, 0.9324], ["O", 0.1667, 0.3495, 0.9637], ["O", 0.6763, 0.8522, 0.8305], ["O", 0.9894, 0.4928, 0.9622], ["O", 0.4414, 0.6177, 0.7337], ["Zr", 0.4668, 0.7911, 0.9301], ["O", 0.3508, 0.154, 0.9621], ["Ti", 0.8187, 0.4727, 0.9357], ["O", 0.6841, 0.4869, 0.9068], ["O", 0.6978, 0.022, 0.7146], ["O", 0.8691, 0.8791, 0.9072], ["O", 0.8353, 0.1762, 0.6666], ["O", 0.6954, 0.8506, 0.6667], ["O", 0.3476, 0.3488, 0.9052], ["O", 0.2967, 0.8043, 0.7319], ["O", 0.1721, 0.9273, 0.7863], ["O", 0.808, 0.3271, 0.7141], ["O", 0.3474, 0.6713, 0.964], ["O", 0.2038, 0.5616, 0.9094], ["O", 0.8528, 0.3477, 0.9134], ["Ti", 0.9704, 0.5124, 0.7914], ["O", 0.5197, 0.9958, 0.85], ["O", 0.6402, 0.4761, 0.7219], ["O", 0.8239, 0.7347, 0.8507], ["O", 0.3303, 0.8451, 0.9077], ["O", 0.9785, 0.9765, 0.9627], ["Zr", 0.0329, 0.841, 0.8249], ["O", 0.8166, 0.6525, 0.6633], ["Zr", 0.8222, 0.5337, 0.8661], ["Zr", 0.1802, 0.1355, 0.6988], ["O", 0.3113, 0.674, 0.6663], ["O", 0.8685, 0.7895, 0.7887], ["O", 0.8346, 0.1291, 0.8601], ["O", 0.0026, 0.1593, 0.7152], ["O", 0.4246, 0.902, 0.7844], ["Zr", 0.0618, 0.3843, 0.9306], ["O", 0.6842, 0.3529, 0.9631], ["O", 0.029, 0.0115, 0.8494], ["O", 0.9973, 0.5085, 0.6669], ["O", 0.595, 0.4664, 0.7843], ["Zr", 0.8407, 0.0232, 0.9354], ["O", 0.6693, 0.9769, 0.9061], ["O", 0.6714, 0.3291, 0.6657], ["O", 0.8541, 0.6636, 0.9615], ["Ti", 0.8249, 0.9677, 0.6968], ["Zr", 0.4772, 0.8323, 0.8229], ["Zr", 0.9984, 0.8221, 0.7488], ["O", 0.6632, 0.8553, 0.9619], ["Ti", 0.4518, 0.3101, 0.8191], ["O", 0.5146, 0.1328, 0.7316], ["Zr", 0.1992, 0.1844, 0.8815], ["Ti", 0.3508, 0.9985, 0.7641], ["O", 0.8559, 0.1805, 0.9634], ["Zr", 0.6456, 0.135, 0.8801], ["Ti", 0.5149, 0.4945, 0.9197]]}, "structure_after_r2scan": {"lattice_angstrom": [[9.228, 5.328, 0.0], [-9.228, 5.328, 0.0], [0.0, 0.0, 43.618]], "sites_fractional": [["Si", 0.9978, 0.4997, 0.628], ["Si", 0.1641, 0.8331, 0.6279], ["Si", 0.9967, 0.9993, 0.6283], ["Si", 0.1628, 0.3308, 0.629], ["Si", 0.33, 0.6659, 0.6291], ["Si", 0.3298, 0.1642, 0.6282], ["Si", 0.4978, 0.4993, 0.6303], ["Si", 0.6682, 0.8334, 0.6286], ["Si", 0.4988, 0.999, 0.628], ["Si", 0.6632, 0.3288, 0.6275], ["Si", 0.8297, 0.6646, 0.6272], ["Si", 0.8303, 0.166, 0.628], ["C", 0.1639, 0.6655, 0.6138], ["C", 0.332, 0.9989, 0.6139], ["C", 0.1639, 0.1658, 0.6139], ["C", 0.331, 0.4986, 0.6155], ["C", 0.4988, 0.8313, 0.6149], ["C", 0.4977, 0.3329, 0.6149], ["C", 0.6629, 0.6646, 0.6142], ["C", 0.832, 0.0007, 0.6137], ["C", 0.6647, 0.1647, 0.6132], ["C", 0.8312, 0.4977, 0.6137], ["C", 0.9972, 0.833, 0.6141], ["C", 0.9981, 0.3333, 0.6143], ["Si", 0.166, 0.6662, 0.5706], ["Si", 0.3332, 0.9998, 0.5706], ["Si", 0.166, 0.1665, 0.5707], ["Si", 0.3331, 0.4996, 0.5713], ["Si", 0.4998, 0.8327, 0.571], ["Si", 0.4995, 0.3335, 0.571], ["Si", 0.6654, 0.6659, 0.5708], ["Si", 0.8332, 0.0002, 0.5706], ["Si", 0.6664, 0.1661, 0.5703], ["Si", 0.8332, 0.4994, 0.5704], ["Si", 0.9996, 0.8335, 0.5706], ["Si", 0.9997, 0.3333, 0.5707], ["C", 0.1667, 0.5, 0.5562], ["C", 0.3333, 0.8333, 0.5562], ["C", 0.1667, 1.0, 0.5562], ["C", 0.3333, 0.3333, 0.5562], ["C", 0.5, 0.6667, 0.5562], ["C", 0.5, 0.1667, 0.5562], ["C", 0.6667, 0.5, 0.5562], ["C", 0.8333, 0.8333, 0.5562], ["C", 0.6667, 1.0, 0.5562], ["C", 0.8333, 0.3333, 0.5562], ["C", 0.0, 0.6667, 0.5562], ["C", 0.0, 0.1667, 0.5562], ["Si", 0.1667, 0.5, 0.5128], ["Si", 0.3333, 0.8333, 0.5128], ["Si", 0.1667, 1.0, 0.5128], ["Si", 0.3333, 0.3333, 0.5128], ["Si", 0.5, 0.6667, 0.5128], ["Si", 0.5, 0.1667, 0.5128], ["Si", 0.6667, 0.5, 0.5128], ["Si", 0.8333, 0.8333, 0.5128], ["Si", 0.6667, 1.0, 0.5128], ["Si", 0.8333, 0.3333, 0.5128], ["Si", 0.0, 0.6667, 0.5128], ["Si", 0.0, 0.1667, 0.5128], ["C", 0.1667, 0.6667, 0.4984], ["C", 0.3333, 0.0, 0.4984], ["C", 0.1667, 0.1667, 0.4984], ["C", 0.3333, 0.5, 0.4984], ["C", 0.5, 0.8333, 0.4984], ["C", 0.5, 0.3333, 0.4984], ["C", 0.6667, 0.6667, 0.4984], ["C", 0.8333, 0.0, 0.4984], ["C", 0.6667, 0.1667, 0.4984], ["C", 0.8333, 0.5, 0.4984], ["C", 0.0, 0.8333, 0.4984], ["C", 0.0, 0.3333, 0.4984], ["Si", 0.1667, 0.6667, 0.4551], ["Si", 0.3333, 0.0, 0.4551], ["Si", 0.1667, 0.1667, 0.4551], ["Si", 0.3333, 0.5, 0.4551], ["Si", 0.5, 0.8333, 0.4551], ["Si", 0.5, 0.3333, 0.4551], ["Si", 0.6667, 0.6667, 0.4551], ["Si", 0.8333, 0.0, 0.4551], ["Si", 0.6667, 0.1667, 0.4551], ["Si", 0.8333, 0.5, 0.4551], ["Si", 0.0, 0.8333, 0.4551], ["Si", 0.0, 0.3333, 0.4551], ["C", 1.0, 0.5, 0.4408], ["C", 0.1667, 0.8333, 0.4408], ["C", 0.0, 0.0, 0.4408], ["C", 0.1667, 0.3333, 0.4408], ["C", 0.3333, 0.6667, 0.4408], ["C", 0.3333, 0.1667, 0.4408], ["C", 0.5, 0.5, 0.4408], ["C", 0.6667, 0.8333, 0.4408], ["C", 0.5, 1.0, 0.4408], ["C", 0.6667, 0.3333, 0.4408], ["C", 0.8333, 0.6667, 0.4408], ["C", 0.8333, 0.1667, 0.4408], ["Si", 1.0, 0.5, 0.3974], ["Si", 0.1667, 0.8333, 0.3974], ["Si", 0.0, 0.0, 0.3974], ["Si", 0.1667, 0.3333, 0.3974], ["Si", 0.3333, 0.6667, 0.3974], ["Si", 0.3333, 0.1667, 0.3974], ["Si", 0.5, 0.5, 0.3974], ["Si", 0.6667, 0.8333, 0.3974], ["Si", 0.5, 1.0, 0.3974], ["Si", 0.6667, 0.3333, 0.3974], ["Si", 0.8333, 0.6667, 0.3974], ["Si", 0.8333, 0.1667, 0.3974], ["C", 0.1667, 0.6667, 0.3829], ["C", 0.3333, 0.0, 0.3829], ["C", 0.1667, 0.1667, 0.3829], ["C", 0.3333, 0.5, 0.3829], ["C", 0.5, 0.8333, 0.3829], ["C", 0.5, 0.3333, 0.3829], ["C", 0.6667, 0.6667, 0.3829], ["C", 0.8333, 0.0, 0.3829], ["C", 0.6667, 0.1667, 0.3829], ["C", 0.8333, 0.5, 0.3829], ["C", 0.0, 0.8333, 0.3829], ["C", 0.0, 0.3333, 0.3829], ["H", 0.1667, 0.6667, 0.3584], ["H", 0.3333, 0.0, 0.3584], ["H", 0.1667, 0.1667, 0.3584], ["H", 0.3333, 0.5, 0.3584], ["H", 0.5, 0.8333, 0.3584], ["H", 0.5, 0.3333, 0.3584], ["H", 0.6667, 0.6667, 0.3584], ["H", 0.8333, 0.0, 0.3584], ["H", 0.6667, 0.1667, 0.3584], ["H", 0.8333, 0.5, 0.3584], ["H", 0.0, 0.8333, 0.3584], ["H", 0.0, 0.3333, 0.3584], ["Si", 0.0016, 0.5012, 0.0011], ["Si", 0.1705, 0.837, 0.9998], ["Si", 0.9991, 0.9983, 0.9992], ["Si", 0.1667, 0.3359, 0.9988], ["Si", 0.3369, 0.6679, 0.0012], ["Si", 0.3373, 0.1669, 1.0], ["Si", 0.5002, 0.4982, 0.9983], ["Si", 0.6675, 0.8358, 0.9991], ["Si", 0.498, 0.996, 0.9997], ["Si", 0.6679, 0.3349, 0.0013], ["Si", 0.8378, 0.6684, 0.0], ["Si", 0.8365, 0.1691, 0.0002], ["C", 0.1687, 0.6689, 0.014], ["C", 0.3351, 0.0006, 0.0149], ["C", 0.1677, 0.1671, 0.0124], ["C", 0.3351, 0.4992, 0.014], ["C", 0.503, 0.8345, 0.0151], ["C", 0.5008, 0.3343, 0.0144], ["C", 0.6682, 0.6674, 0.0124], ["C", 0.8347, 0.0006, 0.0141], ["C", 0.6666, 0.1656, 0.0134], ["C", 0.8353, 0.5018, 0.0151], ["C", 0.0026, 0.8348, 0.0142], ["C", 0.0014, 0.3349, 0.0148], ["Si", 0.1669, 0.6672, 0.0576], ["Si", 0.3336, 0.9999, 0.0578], ["Si", 0.1667, 0.1667, 0.0569], ["Si", 0.3337, 0.4993, 0.0573], ["Si", 0.5009, 0.8339, 0.0578], ["Si", 0.4997, 0.3336, 0.0576], ["Si", 0.6666, 0.6666, 0.0569], ["Si", 0.8334, 0.9998, 0.0574], ["Si", 0.6663, 0.166, 0.0573], ["Si", 0.8337, 0.5005, 0.058], ["Si", 0.0005, 0.8336, 0.0576], ["Si", 0.0003, 0.3336, 0.0578], ["C", 0.1667, 0.5, 0.072], ["C", 0.3333, 0.8333, 0.072], ["C", 0.1667, 1.0, 0.072], ["C", 0.3333, 0.3333, 0.072], ["C", 0.5, 0.6667, 0.072], ["C", 0.5, 0.1667, 0.072], ["C", 0.6667, 0.5, 0.072], ["C", 0.8333, 0.8333, 0.072], ["C", 0.6667, 1.0, 0.072], ["C", 0.8333, 0.3333, 0.072], ["C", 0.0, 0.6667, 0.072], ["C", 0.0, 0.1667, 0.072], ["Si", 0.1667, 0.5, 0.1154], ["Si", 0.3333, 0.8333, 0.1154], ["Si", 0.1667, 1.0, 0.1154], ["Si", 0.3333, 0.3333, 0.1154], ["Si", 0.5, 0.6667, 0.1154], ["Si", 0.5, 0.1667, 0.1154], ["Si", 0.6667, 0.5, 0.1154], ["Si", 0.8333, 0.8333, 0.1154], ["Si", 0.6667, 1.0, 0.1154], ["Si", 0.8333, 0.3333, 0.1154], ["Si", 0.0, 0.6667, 0.1154], ["Si", 0.0, 0.1667, 0.1154], ["C", 0.1667, 0.6667, 0.1299], ["C", 0.3333, 0.0, 0.1299], ["C", 0.1667, 0.1667, 0.1299], ["C", 0.3333, 0.5, 0.1299], ["C", 0.5, 0.8333, 0.1299], ["C", 0.5, 0.3333, 0.1299], ["C", 0.6667, 0.6667, 0.1299], ["C", 0.8333, 0.0, 0.1299], ["C", 0.6667, 0.1667, 0.1299], ["C", 0.8333, 0.5, 0.1299], ["C", 0.0, 0.8333, 0.1299], ["C", 0.0, 0.3333, 0.1299], ["Si", 0.1667, 0.6667, 0.1732], ["Si", 0.3333, 0.0, 0.1732], ["Si", 0.1667, 0.1667, 0.1732], ["Si", 0.3333, 0.5, 0.1732], ["Si", 0.5, 0.8333, 0.1732], ["Si", 0.5, 0.3333, 0.1732], ["Si", 0.6667, 0.6667, 0.1732], ["Si", 0.8333, 0.0, 0.1732], ["Si", 0.6667, 0.1667, 0.1732], ["Si", 0.8333, 0.5, 0.1732], ["Si", 0.0, 0.8333, 0.1732], ["Si", 0.0, 0.3333, 0.1732], ["C", 1.0, 0.5, 0.1875], ["C", 0.1667, 0.8333, 0.1875], ["C", 0.0, 0.0, 0.1875], ["C", 0.1667, 0.3333, 0.1875], ["C", 0.3333, 0.6667, 0.1875], ["C", 0.3333, 0.1667, 0.1875], ["C", 0.5, 0.5, 0.1875], ["C", 0.6667, 0.8333, 0.1875], ["C", 0.5, 1.0, 0.1875], ["C", 0.6667, 0.3333, 0.1875], ["C", 0.8333, 0.6667, 0.1875], ["C", 0.8333, 0.1667, 0.1875], ["Si", 1.0, 0.5, 0.2309], ["Si", 0.1667, 0.8333, 0.2309], ["Si", 0.0, 0.0, 0.2309], ["Si", 0.1667, 0.3333, 0.2309], ["Si", 0.3333, 0.6667, 0.2309], ["Si", 0.3333, 0.1667, 0.2309], ["Si", 0.5, 0.5, 0.2309], ["Si", 0.6667, 0.8333, 0.2309], ["Si", 0.5, 1.0, 0.2309], ["Si", 0.6667, 0.3333, 0.2309], ["Si", 0.8333, 0.6667, 0.2309], ["Si", 0.8333, 0.1667, 0.2309], ["C", 0.1667, 0.6667, 0.2454], ["C", 0.3333, 0.0, 0.2454], ["C", 0.1667, 0.1667, 0.2454], ["C", 0.3333, 0.5, 0.2454], ["C", 0.5, 0.8333, 0.2454], ["C", 0.5, 0.3333, 0.2454], ["C", 0.6667, 0.6667, 0.2454], ["C", 0.8333, 0.0, 0.2454], ["C", 0.6667, 0.1667, 0.2454], ["C", 0.8333, 0.5, 0.2454], ["C", 0.0, 0.8333, 0.2454], ["C", 0.0, 0.3333, 0.2454], ["H", 0.1667, 0.6667, 0.2699], ["H", 0.3333, 0.0, 0.2699], ["H", 0.1667, 0.1667, 0.2699], ["H", 0.3333, 0.5, 0.2699], ["H", 0.5, 0.8333, 0.2699], ["H", 0.5, 0.3333, 0.2699], ["H", 0.6667, 0.6667, 0.2699], ["H", 0.8333, 0.0, 0.2699], ["H", 0.6667, 0.1667, 0.2699], ["H", 0.8333, 0.5, 0.2699], ["H", 0.0, 0.8333, 0.2699], ["H", 0.0, 0.3333, 0.2699], ["O", 0.5043, 0.1327, 0.9101], ["Zr", 0.0014, 0.3253, 0.6979], ["O", 0.351, 0.2594, 0.8228], ["O", 0.2055, 0.995, 0.9076], ["O", 0.3155, 0.1561, 0.6652], ["O", 0.0521, 0.3416, 0.8223], ["Zr", 0.891, 0.8903, 0.8567], ["Zr", 0.7107, 0.5903, 0.8144], ["O", 0.5104, 0.0086, 0.6655], ["O", 0.9788, 0.2083, 0.9063], ["O", 0.498, 0.501, 0.6686], ["O", 0.5398, 0.6413, 0.9057], ["O", 0.1488, 0.9858, 0.727], ["O", 0.1779, 0.7492, 0.8517], ["O", 0.9802, 0.651, 0.7177], ["O", 0.4475, 0.1195, 0.8518], ["O", 0.9323, 0.5215, 0.824], ["Zr", 0.2767, 0.4077, 0.8246], ["O", 0.78, 0.2525, 0.863], ["Ti", 0.4803, 0.4835, 0.7106], ["O", 0.9733, 0.6523, 0.9077], ["Ti", 0.9759, 0.2496, 0.8623], ["O", 0.849, 0.3328, 0.7733], ["O", 0.9935, 0.0041, 0.6664], ["O", 0.8373, 0.8347, 0.7225], ["O", 0.1481, 0.5099, 0.7219], ["O", 0.4775, 0.9766, 0.9621], ["Ti", 0.2962, 0.6195, 0.7532], ["O", 0.4984, 0.5519, 0.8129], ["O", 0.5006, 0.4899, 0.9606], ["O", 0.1619, 0.8275, 0.6653], ["O", 0.1766, 0.8553, 0.9617], ["Ti", 0.2417, 0.655, 0.877], ["O", 0.1137, 0.6368, 0.781], ["O", 0.3364, 0.6065, 0.8465], ["O", 0.2392, 0.4829, 0.7827], ["O", 0.5248, 0.1296, 0.7872], ["Ti", 0.6374, 0.1191, 0.6952], ["O", 0.1459, 0.3192, 0.6669], ["O", 0.3266, 0.3195, 0.7187], ["O", 0.6525, 0.4134, 0.8437], ["Zr", 0.187, 0.7001, 0.6943], ["Zr", 0.0196, 0.8311, 0.93], ["O", 0.1675, 0.2618, 0.8602], ["Zr", 0.6621, 0.2926, 0.7551], ["Zr", 0.8009, 0.4985, 0.6924], ["O", 0.0519, 0.4704, 0.8758], ["Ti", 0.3673, 0.0341, 0.9371], ["O", 0.1564, 0.3445, 0.9618], ["O", 0.7203, 0.7926, 0.8245], ["O", 0.9946, 0.5003, 0.9631], ["O", 0.4419, 0.608, 0.7336], ["Zr", 0.4756, 0.764, 0.9292], ["O", 0.3531, 0.1609, 0.9624], ["Ti", 0.8162, 0.4851, 0.9395], ["O", 0.695, 0.4876, 0.9074], ["O", 0.6916, 0.0036, 0.7135], ["O", 0.8978, 0.8955, 0.9032], ["O", 0.8292, 0.1702, 0.6662], ["O", 0.6921, 0.8425, 0.6657], ["O", 0.3881, 0.318, 0.8962], ["O", 0.305, 0.8022, 0.7318], ["O", 0.229, 0.9138, 0.7834], ["O", 0.8011, 0.3125, 0.7139], ["O", 0.3475, 0.6751, 0.9646], ["O", 0.2584, 0.5649, 0.9127], ["O", 0.8581, 0.3761, 0.9152], ["Ti", 0.0064, 0.4509, 0.7955], ["O", 0.547, 0.9184, 0.8446], ["O", 0.6397, 0.4545, 0.7233], ["O", 0.869, 0.684, 0.8492], ["O", 0.3764, 0.8317, 0.8986], ["O", 0.9814, 0.9796, 0.9611], ["Zr", 0.0747, 0.7593, 0.8165], ["O", 0.8222, 0.6496, 0.6644], ["Zr", 0.8526, 0.4801, 0.8723], ["Zr", 0.1752, 0.1355, 0.6971], ["O", 0.3144, 0.6667, 0.6664], ["O", 0.8965, 0.7272, 0.7858], ["O", 0.8709, 0.0658, 0.8514], ["O", 0.9911, 0.1473, 0.7142], ["O", 0.431, 0.8056, 0.7809], ["Zr", 0.0666, 0.4064, 0.9291], ["O", 0.6779, 0.3509, 0.964], ["O", 0.0912, 0.9618, 0.8426], ["O", 0.9952, 0.4984, 0.6674], ["O", 0.6233, 0.4068, 0.7861], ["Zr", 0.8412, 0.025, 0.9328], ["O", 0.6606, 0.9663, 0.9083], ["O", 0.6689, 0.3214, 0.6652], ["O", 0.8585, 0.6699, 0.962], ["Ti", 0.8199, 0.9555, 0.6959], ["Zr", 0.5147, 0.7587, 0.8198], ["Zr", 0.9857, 0.8071, 0.7435], ["O", 0.6676, 0.8491, 0.9611], ["Ti", 0.5169, 0.2545, 0.8201], ["O", 0.5213, 0.111, 0.7291], ["Zr", 0.2758, 0.1416, 0.8705], ["Ti", 0.3897, 0.9483, 0.7647], ["O", 0.8485, 0.1707, 0.9627], ["Zr", 0.595, 0.0667, 0.8774], ["Ti", 0.5191, 0.4727, 0.9186]]}, "definitions": "The barrier for holes is the channel's valence edge less the insulator's, and that for electrons is the insulator's conduction edge less the channel's. By our own rule, the glass's valence edge passes over one filled level for every 20 anions, which in oxides usually puts it 0.2 to 0.7 eV under the highest, and with nitrogen can put it further. Its conduction edge passes over up to as many empty levels that are spread over fewer than ten atoms.", "run_times": ["r²SCAN and HSE06 on the channel's crystal (8 atoms): 8 s on 16 vCPUs (Intel Xeon).", "melt, quench and vibrations of the glass with PET-MAD, 6 runs (105 atoms): 2,204 to 2,506 s each on 4 vCPUs (AMD EPYC).", "r²SCAN relaxation of the glass in the DFT code, 6 runs (105 atoms): 229 to 558 s each on 16 vCPUs (AMD EPYC).", "levels of the glass in the DFT code, once with HSE06 and twice with dielectric-dependent PBE0, 6 runs (105 atoms): 241 to 384 s each on 16 vCPUs (AMD EPYC).", "melt and quench of the insulator on the channel with PET-MAD, 10 runs (270 atoms): 1,006 to 1,803 s each on 16 vCPUs (AMD EPYC, Intel Xeon).", "r²SCAN relaxation of the stack in the DFT code, 10 runs (366 atoms): 230 to 460 s each on 16 vCPUs (AMD EPYC, Intel Xeon)."]}